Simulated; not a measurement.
{"formula": "LaRuGa", "space_group": "Pnma", "property": "relaxed structure and formation energy", "method": {"name": "r²SCAN", "program": "dft", "known_error": "On alloys and other crystals with few anions or none in our tests, it missed measured formation enthalpies by 0.05 eV per atom and volumes by 1.5% on average. Its competing phases and elements may have used any of our builds. Put on one zero, their energies agreed within 0.13 meV per atom in nine of ten, but about one magnetic run in fifty ended in another state."}, "notes": ["A learned potential took the relaxation's first steps, and DFT finished it. No distortion of lower symmetry was looked for, except any that an order of spins or orbitals brings, so the crystal may be unstable against one.", "The hull is built from a list of measured and predicted phases of these elements, in the same method. Most of those were relaxed by a learned potential and then loosely by DFT, which in a few left the potential's cell as it was.", "In our tests the cohesive energies of 22 transition metals missed by 0.4 eV per atom on average, and a compound carries its elements' errors in proportion.", "The states at the Fermi level are averaged over about 0.1 eV.", "The formation energy is relative to double hcp La, hcp Ru and α-Ga."], "structure": {"cell": {"a": 7.492, "b": 4.761, "c": 6.935}, "sites": [["La", "4c", 0.039, 0.25, 0.1885], ["Ru", "4c", 0.3491, 0.25, 0.951], ["Ga", "4c", 0.1849, 0.25, 0.6179]], "relaxed_in": "r²SCAN", "before_relaxation": {"source": "a calculated one from the Alexandria database", "space_group": "Pnma", "cell": {"a": 7.535, "b": 4.765, "c": 7.003}, "sites": [["La", "4c", 0.0345, 0.25, 0.1902], ["Ru", "4c", 0.3488, 0.25, 0.9492], ["Ga", "4c", 0.1877, 0.25, 0.6156]]}}, "values": {"formation_energy_eV_per_atom": -0.557, "energy_above_hull_meV_per_atom": 44, "cohesive_energy_eV_per_atom": 4.91, "band_gap_eV": 0.0, "states_at_fermi_level_per_eV_per_atom": 0.65, "unenhanced_sommerfeld_coefficient_mJ_per_K2_per_mol_of_atoms": 1.52, "density_g_per_cm3": 8.32, "volume_Å3_per_atom": 20.62, "magnetic_order": "none", "dimensions_of_bonding": 3, "is_polar": false, "nearest_neighbours_Å": {"Ru–Ga": 2.56, "La–Ru": 2.85}, "neighbours": {"La": "4 Ru (1 at 2.85, 1 at 2.88 and 2 at 3.11 Å), 6 Ga at 3.17 to 3.40 Å and 4 La (2 at 3.58 and 2 at 3.84 Å)", "Ru": "4 Ga (1 at 2.56, 1 at 2.62 and 2 at 2.66 Å) and 4 La (1 at 2.85, 1 at 2.88 and 2 at 3.11 Å)", "Ga": "4 Ru (1 at 2.56, 1 at 2.62 and 2 at 2.66 Å) and 6 La at 3.17 to 3.40 Å"}, "shortest_distances_of_other_pairs_Å": {"Ru–Ru": 3.35}, "lowest_mixture_of_other_formulas": [{"formula": "La3Ru4Ga4", "space_group": "I-43m", "share_of_atoms": 0.611, "formation_energy_eV_per_atom": -0.533, "structure_is_from": "Alexandria"}, {"formula": "La5Ru3Ga2", "space_group": "I2_13", "share_of_atoms": 0.278, "formation_energy_eV_per_atom": -0.526, "structure_is_by_analogy": true}, {"formula": "LaRuGa2", "space_group": "Pnma", "share_of_atoms": 0.111, "formation_energy_eV_per_atom": -0.643, "structure_is_from": "OQMD"}], "energy_above_that_mixture_meV_per_atom": -14}, "notes_on_the_results": {"notes": ["The crystal lies 44 meV per atom above another structure of this formula, one built by analogy with a form of LaScGa, in space group P4/nmm. That structure has a formation energy of −0.601 eV per atom and 23.0 Å³ per atom, and is listed with 6 atoms in its primitive cell. On its own mesh of k-points, that structure's gap is zero in r²SCAN.", "The relaxed crystal is itself among the listed phases, one from Alexandria.", "No lower state came from starting with parallel or opposed spins."]}, "run_times": {"relaxation_and_ground_state": ["The learned potential PET-MAD, first guess at the structure, which DFT may not use (12 atoms): 9 s on 4 vCPUs (AMD EPYC).", "r²SCAN single point, 8 runs (12 atoms): from 10 s (144 k-points, light settings) to 73 s (144 k-points, spin-polarised, light settings) on 4 vCPUs, summing to 5.3 min.", "r²SCAN single point, 3 runs (spin-polarised, light settings): from 13 s to 20 s (both of those: 24 atoms, 72 k-points) on 16 vCPUs (AMD EPYC), summing to 47 s.", "r²SCAN relaxation (12 atoms, 160 k-points, 9 steps): 20 s on 16 vCPUs (AMD EPYC).", "r²SCAN single point with band energies (12 atoms, 200 k-points, bands at 176 k-points): 17 s on 16 vCPUs (Intel Xeon).", "Together these used 44 vCPU-minutes."]}}